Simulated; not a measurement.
{"formula": "PrGeBO5", "space_group": "P3_1", "property": "Bader charges", "method": {"name": "r²SCAN, with Bader's analysis of the density", "program": "our DFT code", "known_error": "In our tests on ten compounds of lanthanides with 4f in the core, our DFT code's charge on the lanthanide was 0.03 to 0.08 e higher than VASP's, and no other element's differed by more."}, "notes": ["Sites are numbered by element in the order of the structure's list, and are given only where an element's atoms differ by 0.05 e or more.", "A Bader charge is not an oxidation state: in a salt it's usually smaller, and in an alloy it also counts how the atoms share the space.", "Our own script averages the atoms' charges, and gives any maximum of the density on a bond between two like atoms of a non-metal or metalloid to those atoms.", "The remaining notes are on the crystal's structure and ground state.", "Pr is calculated as trivalent, with its 4f electrons held in the core, so their moment and levels are left out. Its PAW file is pslibrary's, regenerated with an added f projector that was set by agreement with VASP.", "Pr's filled 4f level can really lie above the anions' bands, and narrow the gap greatly.", "The gap in r²SCAN is usually too narrow, unless a real 4f level lies inside it."], "values": {"mean_charges_e": {"Pr": 2.34, "Ge": 2.45, "B": 2.44, "O": -1.45}, "charges_of_unlike_sites_e": {"O1": -1.63, "O2": -1.46, "O3": -1.46, "O4": -1.34, "O5": -1.34, "O6": -1.46, "O7": -1.46, "O8": -1.63, "O9": -1.34, "O10": -1.34, "O11": -1.34, "O12": -1.34, "O13": -1.46, "O14": -1.46, "O15": -1.63}, "mean_basin_volumes_Å3": {"Pr": 17.0, "Ge": 7.9, "B": 1.2, "O": 13.9}}, "structure": {"cell": {"a": 12.109, "c": 6.788}, "sites": [["Pr", "3a", 0.0564, 0.5278, 0], ["Pr", "3a", 0.138, 0.8616, 0.3368], ["Pr", "3a", 0.39, 0.1962, 0.9975], ["Ge", "3a", 0.0545, 0.5256, 0.4991], ["Ge", "3a", 0.1388, 0.2791, 0.1716], ["Ge", "3a", 0.3874, 0.1928, 0.4976], ["B", "3a", 0.0723, 0.044, 0.9727], ["B", "3a", 0.2891, 0.5939, 0.7019], ["B", "3a", 0.622, 0.3613, 0.2953], ["O", "3a", 0.0066, 0.9696, 0.4366], ["O", "3a", 0.0109, 0.8298, 0.6801], ["O", "3a", 0.0172, 0.1702, 0.3331], ["O", "3a", 0.0939, 0.3502, 0.9937], ["O", "3a", 0.1151, 0.7495, 0.0149], ["O", "3a", 0.1521, 0.4959, 0.6614], ["O", "3a", 0.1631, 0.6487, 0.3392], ["O", "3a", 0.2959, 0.6336, 0.9062], ["O", "3a", 0.3073, 0.2266, 0.6743], ["O", "3a", 0.3094, 0.0789, 0.3192], ["O", "3a", 0.4324, 0.4127, 0.0086], ["O", "3a", 0.4436, 0.0298, 0.9877], ["O", "3a", 0.4849, 0.3208, 0.3364], ["O", "3a", 0.4967, 0.1787, 0.6564], ["O", "3a", 0.6295, 0.3277, 0.0918]], "relaxed_in": "r²SCAN", "starting_structure": "a calculated one from the Materials Project"}, "ground_state": {"method": "r²SCAN", "program": "our DFT code", "energy_above_hull_meV_per_atom": 0, "magnetic_order_without_4f_moments": "none"}, "run_times": {"this_property": ["Our DFT code, r²SCAN single point with Bader charges (72 atoms, 45 k-points): 2.8 min on 16 vCPUs (Intel Xeon)."]}}